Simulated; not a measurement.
{"formula": "UV2O6", "space_group": "P-31m", "property": "a calculation that gave no result", "of": {"calculation": "a fit to the energies of spin orders", "settings": {"transition": "Curie"}}, "method": {"name": "a fit to the energies of spin orders, for the crystal as relaxed in r²SCAN+U (U = 1 eV on uranium and 1 eV on V)", "program": "The DFT code for the ground state"}, "notes": ["The remaining notes are on the crystal's structure and ground state.", "The ground state's moments on uranium are the spins alone, without the orbital moments that spin–orbit coupling brings. The real moments on uranium, and their order, may be quite different, or they may vanish.", "The ground state's two gaps alone don't show whether spin–orbit coupling has inverted the bands.", "In our tests on oxides, the gap in r²SCAN with a U missed measured ones by 0.5 eV on average, and was about as often too wide as too narrow.", "With spin–orbit coupling a gap in r²SCAN+U is usually too narrow, unless the bands are inverted, so it needn't be nearer the real one than the gap without.", "r²SCAN+U can choose the wrong magnetic order, or give one to a crystal that really has none."], "structure": {"cell": {"a": 5.035, "c": 4.686}, "sites": [["U", "1a", 0, 0, 0], ["V", "2d", "1/3", "2/3", 0.5], ["O", "6k", 0.3424, 0, 0.2657]], "relaxed_in": "r²SCAN+U (U = 1 eV on uranium and 1 eV on V)", "starting_structure": "a calculated one from the Materials Project"}, "ground_state": {"method": "r²SCAN+U", "program": "dft", "energy_above_hull_meV_per_atom": 66, "magnetic_order": "ferromagnetic", "kind_of_order_is_decided_in_this_method": false}, "notes_on_the_results": {"notes": ["The calculation in r²SCAN+U (U = 1 eV on uranium and 1 eV on V) gave no ordering temperature. The couplings were to be fitted to the energies of collinear orders. 13 runs were made, in cells of up to 18 atoms, of which 10 are left out, for moments that changed their sizes or directions. The k-meshes have 96 to 216 points. That leaves too few to fix the couplings, so there are no values. Spins that turn over or change size with their order don't follow a Heisenberg model.", "The remaining notes are on the crystal's structure and ground state.", "Another structure of this formula, one from the Materials Project in space group P-1, which starts out like the crystal and relaxes to a lower minimum, lies 58 meV per atom below the crystal."]}, "run_times": {"this_calculation": ["r²SCAN+U single point, 5 runs (18 atoms, spin-polarised): from 9 s (108 k-points) to 41 s (96 k-points) on 16 vCPUs (AMD EPYC), summing to 2.3 min.", "r²SCAN+U single point, 8 runs (spin-polarised): from 22 s (9 atoms, 6×6×6 k-mesh) to 56 s (18 atoms, 108 k-points) on 4 vCPUs (AMD EPYC), summing to 4.7 min.", "Together these used 55 vCPU-minutes."]}}